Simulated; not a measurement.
{"formula": "HgH2F5", "space_group": "P1", "property": "refractive index and optical absorption", "method": {"name": "r²SCAN+rVV10 by independent particles, moved to HSE06's gap, without excitons, local fields, phonons or spin–orbit coupling", "program": "dft", "known_error": "We have no test on magnets, and in our tests on 54 other crystals with direct gaps over 1.2 eV, it missed the refractive index measured below the gap by 3% on average."}, "notes": ["Spin–orbit coupling, which is left out, narrows the band gap by an estimated 0.06 eV, and may move the onsets by as much.", "The onsets share the error of HSE06's gap. We have no test on such magnets, and in our tests on 44 magnetic insulators of 3d metals HSE06 missed the measured gap by 0.7 eV on average.", "The remaining notes are on the crystal's structure and ground state.", "r²SCAN+rVV10 can choose the wrong magnetic order, or give one to a crystal that really has none."], "caution": "Some of these results are doubtful; see the notes after them.", "values": {"refractive_index_at_long_wavelengths": 1.73, "electronic_permittivity": 2.98, "refractive_index_at_589_nm": 1.88, "refractive_index_at_589_nm_by_polarisation": {"along a": 1.56, "at 40° from c": 1.9, "at 35° from b": 2.12}, "birefringence_at_long_wavelengths": 0.423, "birefringence_at_589_nm": 0.561, "abbe_number": null, "onset_of_direct_absorption_at_1_per_μm_eV": 2.33, "onset_above_band_gap_eV": 0.06, "onset_of_direct_absorption_at_10_per_μm_eV": 2.33, "direct_absorption_at_589_nm_per_μm": 0, "efficiency_of_an_ideal_solar_cell_0.5_μm_thick_by_direct_absorption_percent": 6.2}, "structure": {"cell": {"a": 4.906, "b": 5.049, "c": 5.038, "alpha": 70.43, "beta": 60.39, "gamma": 60.02}, "sites": [["Hg", "1a", 0, 0, 0], ["H", "1a", -0.003, 0.5063, 0.5009], ["H", "1a", 0.6061, 0.6741, 0.1182], ["F", "1a", 0.1106, 0.2327, 0.5512], ["F", "1a", 0.2893, 0.5958, 0.8305], ["F", "1a", 0.5233, 0.9036, 0.0519], ["F", "1a", 0.6977, 0.3819, 0.2241], ["F", "1a", 0.8908, 0.7573, 0.4589]], "relaxed_in": "r²SCAN+rVV10", "starting_structure": "a calculated one from the Alexandria database"}, "ground_state": {"method": "r²SCAN+rVV10", "program": "dft", "energy_above_hull_meV_per_atom": 81, "magnetic_order": "antiferromagnetic", "kind_of_order_is_decided_in_this_method": false}, "notes_on_the_results": {"notes": ["Every transition is moved up by 1.31 eV, which makes the least direct gap 2.33 eV, as in HSE06. The band gap in HSE06 is 2.26 eV, and without phonons nothing is absorbed between the two.", "The transition across r²SCAN+rVV10's least direct gap is forbidden or nearly so: its Kane energy 2|p|²/m is under 0.01 eV. No transition at that point up to 3.0 eV higher has a mean Kane energy of 1 eV. But absorption is strong just above that gap, so the transition across the least direct gap doesn't describe the edge.", "Up to 9 eV, the mean ε₂, smoothed by 0.1 eV, has peaks of 0.90 at 3.2 eV, 4.3 at 4.3 eV and 3.4 at 4.8 eV.", "The mean index doesn't rise from 656 nm to 486, where it is 1.82 and 1.78, so it has no Abbe number.", "Sunlight (AM1.5G) offers 9.5 mA/cm² above the band gap of 2.26 eV, of which a film 500 nm thick on a mirror, with no reflection at its front, absorbs 3.5 by direct transitions. With only the radiative loss of a perfect absorber with that gap, a film's efficiency would be 6.2%. That is as uncertain as the absorption near the edge.", "The shift exceeds the gap that it corrects, so the strength of the absorption near the edge is uncertain. Where that absorption is strong, the index is uncertain too, even at long wavelengths. In a magnet one shift for all transitions is crude, and those within an ion's own shell, which colour many such crystals, are missing. Local fields would lower the index and the absorption most for light polarised perpendicular to its chains. If p, d or f levels of Hg form a band edge, spin–orbit coupling mixes them, which can brighten a weak or forbidden transition, though not one that parity forbids.", "The remaining notes are on the crystal's structure and ground state.", "The magnetic order is undecided, since the lowest states are too close to rank with confidence.", "The gap depends on the order: in r²SCAN+rVV10 and on the same k-points, another state, with a net moment of 1.0 μB per formula unit, has a gap that is 0.16 eV narrower.", "At its size, the gap in r²SCAN+rVV10 is typically 20 to 40% too narrow, by our tests, and can be under half the real one."]}, "run_times": {"this_property": ["HSE06 single point with band energies (16 atoms, 40 k-points, bands at 7 k-points, spin-polarised): 69 s on 16 vCPUs (Intel Xeon).", "r²SCAN+rVV10 single point with independent-particle optics (16 atoms, 224 k-points, 112-point k-mesh for the optics, 101 bands, k·p interpolation between the k-points, spin-polarised): 2.2 min on 16 vCPUs (Intel Xeon).", "r²SCAN+rVV10 single point with independent-particle optics (16 atoms, 224 k-points, 1 k-point for the optics, 21 empty bands, spin-polarised): 95 s on 16 vCPUs (Intel Xeon).", "Together these used 80 vCPU-minutes."]}}